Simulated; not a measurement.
{"series": "on hydroxylated monoclinic HfO₂(001), with 7.6 bridging OH per nm²: SiCl₄ loses one Cl after another, the first as it arrives from the gas", "what_changes": "the number of ligands already lost", "about": "These values are gathered from the members' own records, and the series may have further members that aren't given here. A pair of members is compared in the methods that have both. The methods disagree on it if two put it in opposite orders, each by more than any stated margin, and it's otherwise too close to tell if one is within that margin. Signs are counted likewise. A percentage is null where the mean size is within the margin. Agreement between methods doesn't show that they're right.", "quantities": [{"quantity": "the barrier from the lowest earlier minimum on the surface to the saddle, in eV", "methods_and_checks": ["Plane-wave PAW DFT on slabs in VASP 6.6.1, with no zero-point terms. A learned potential proposed the structures, r²SCAN+rVV10 converged them, and any other method is a single point on those. This sort of step missed our check against measurements. Against 4 measured apparent activation energies, of silanes with silica's OH and of water with Al–CH₃, with zero-point terms added, r²SCAN+rVV10 was off by 0.27 eV on average (31% of their mean size), and too low in 2. On the same structures the error was 0.26 eV (30%) in HSE06-D3(BJ), 0.28 eV (33%) in rev-vdW-DF2, 0.48 eV (56%) in RPBE. Of 5 differences over 0.3 eV between those cases, r²SCAN+rVV10 had the right sign in 3, and was off by 0.45 eV (55%) on average. One reference was measured in supercritical CO₂, and one is our slope through two measured rates. No barrier of a metal precursor, or on a nitride, was checked. As a rough test of energies, one molecule's ligand exchanges in r²SCAN+rVV10 released this share of a whole cycle's measured heat, which includes the film's condensation: 72% for Al₂O₃. These checks, and any counts of repeated searches, are from calculations in our DFT code, another code. On our DFT code's structures for 81 cases, VASP's barriers and energies differed from that code's by a mean 0.016 eV in r²SCAN+rVV10 (1.4% of their mean size), by 0.009 eV or less in HSE06-D3(BJ) and RPBE (under 1%), and by 0.031 eV in rev-vdW-DF2 (3%). In the 38 quickest of 64 cases that were repeated whole, r²SCAN+rVV10's values differed by a median 0.013 eV (1%). But three of those searches ended with another path or site, and had values up to fourfold, or 1.5 eV, apart. RPBE has no dispersion term, so can put a state that dispersion binds, as it does a large adsorbed molecule, far too high. The methods' agreement is therefore also counted without it."], "members": [{"member": "0", "note": "Its own record lists a doubt. Its saddle is very loose, or another motion's.", "r²SCAN+rVV10": 1.56, "HSE06-D3(BJ)": 1.57, "rev-vdW-DF2": 1.39, "RPBE": 1.29}, {"member": "1", "note": "Its own record lists a doubt.", "r²SCAN+rVV10": 0.91, "HSE06-D3(BJ)": 0.95, "rev-vdW-DF2": 0.82, "RPBE": 0.86}, {"member": "2", "note": "Only a part of the step has a saddle."}], "agreement": {"margin": 0.03, "all methods but RPBE": {"on_each_member's_sign": {"agree": 2, "disagree": 0}, "on_each_pair's_order": {"agree": 1, "disagree": 0}}, "all methods": {"on_each_member's_sign": {"agree": 2, "disagree": 0}, "on_each_pair's_order": {"agree": 1, "disagree": 0}}, "HSE06-D3(BJ) against r²SCAN+rVV10": {"on_each_member's_sign": {"agree": 2, "disagree": 0}, "on_each_pair's_order": {"agree": 1, "disagree": 0}, "mean_difference": 0.025, "mean_absolute_difference_as_percent_of_the_mean_size": 2.0, "mean_absolute_difference_in_changes_between_members_as_percent_of_their_mean_size": 4.6}, "rev-vdW-DF2 against r²SCAN+rVV10": {"on_each_member's_sign": {"agree": 2, "disagree": 0}, "on_each_pair's_order": {"agree": 1, "disagree": 0}, "mean_difference": -0.13, "mean_absolute_difference_as_percent_of_the_mean_size": 10.5, "mean_absolute_difference_in_changes_between_members_as_percent_of_their_mean_size": 12.3}, "RPBE against r²SCAN+rVV10": {"on_each_member's_sign": {"agree": 2, "disagree": 0}, "on_each_pair's_order": {"agree": 1, "disagree": 0}, "mean_difference": -0.16, "mean_absolute_difference_as_percent_of_the_mean_size": 13.0, "mean_absolute_difference_in_changes_between_members_as_percent_of_their_mean_size": 33.8}}}, {"quantity": "the largest rise on the whole way from the reactants to the products, any desorption included, in eV", "methods_and_checks": ["Plane-wave PAW DFT on slabs in VASP 6.6.1, with no zero-point terms. A learned potential proposed the structures, r²SCAN+rVV10 converged them, and any other method is a single point on those. This sort of step missed our check against measurements. Against 4 measured apparent activation energies, of silanes with silica's OH and of water with Al–CH₃, with zero-point terms added, r²SCAN+rVV10 was off by 0.27 eV on average (31% of their mean size), and too low in 2. On the same structures the error was 0.26 eV (30%) in HSE06-D3(BJ), 0.28 eV (33%) in rev-vdW-DF2, 0.48 eV (56%) in RPBE. Of 5 differences over 0.3 eV between those cases, r²SCAN+rVV10 had the right sign in 3, and was off by 0.45 eV (55%) on average. One reference was measured in supercritical CO₂, and one is our slope through two measured rates. No barrier of a metal precursor, or on a nitride, was checked. As a rough test of energies, one molecule's ligand exchanges in r²SCAN+rVV10 released this share of a whole cycle's measured heat, which includes the film's condensation: 72% for Al₂O₃. These checks, and any counts of repeated searches, are from calculations in our DFT code, another code. On our DFT code's structures for 81 cases, VASP's barriers and energies differed from that code's by a mean 0.016 eV in r²SCAN+rVV10 (1.4% of their mean size), by 0.009 eV or less in HSE06-D3(BJ) and RPBE (under 1%), and by 0.031 eV in rev-vdW-DF2 (3%). In the 38 quickest of 64 cases that were repeated whole, r²SCAN+rVV10's values differed by a median 0.013 eV (1%). But three of those searches ended with another path or site, and had values up to fourfold, or 1.5 eV, apart. RPBE has no dispersion term, so can put a state that dispersion binds, as it does a large adsorbed molecule, far too high. The methods' agreement is therefore also counted without it."], "members": [{"member": "0", "note": "Its own record lists a doubt. Its saddle is very loose, or another motion's.", "r²SCAN+rVV10": 1.56, "HSE06-D3(BJ)": 1.57, "rev-vdW-DF2": 1.39, "RPBE": 1.54}, {"member": "1", "note": "Its own record lists a doubt.", "r²SCAN+rVV10": 1.11, "HSE06-D3(BJ)": 1.1, "rev-vdW-DF2": 0.93, "RPBE": 0.86}, {"member": "2", "note": "Its own record lists a doubt.", "r²SCAN+rVV10": 2.26, "HSE06-D3(BJ)": 2.27, "rev-vdW-DF2": 2.0, "RPBE": 1.32}], "agreement": {"margin": 0.03, "all methods but RPBE": {"on_each_member's_sign": {"agree": 3, "disagree": 0}, "on_each_pair's_order": {"agree": 3, "disagree": 0}}, "all methods": {"on_each_member's_sign": {"agree": 3, "disagree": 0}, "on_each_pair's_order": {"agree": 2, "disagree": 1}}, "HSE06-D3(BJ) against r²SCAN+rVV10": {"on_each_member's_sign": {"agree": 3, "disagree": 0}, "on_each_pair's_order": {"agree": 3, "disagree": 0}, "mean_difference": 0.00333, "mean_absolute_difference_as_percent_of_the_mean_size": 0.6, "mean_absolute_difference_in_changes_between_members_as_percent_of_their_mean_size": 1.7}, "rev-vdW-DF2 against r²SCAN+rVV10": {"on_each_member's_sign": {"agree": 3, "disagree": 0}, "on_each_pair's_order": {"agree": 3, "disagree": 0}, "mean_difference": -0.203, "mean_absolute_difference_as_percent_of_the_mean_size": 12.4, "mean_absolute_difference_in_changes_between_members_as_percent_of_their_mean_size": 7.8}, "RPBE against r²SCAN+rVV10": {"on_each_member's_sign": {"agree": 3, "disagree": 0}, "on_each_pair's_order": {"agree": 2, "disagree": 1}, "mean_difference": -0.403, "mean_absolute_difference_as_percent_of_the_mean_size": 24.5, "mean_absolute_difference_in_changes_between_members_as_percent_of_their_mean_size": 80.0}}}, {"quantity": "the reaction energy, in eV", "methods_and_checks": ["Plane-wave PAW DFT on slabs in VASP 6.6.1, with no zero-point terms. A learned potential proposed the structures, r²SCAN+rVV10 converged them, and any other method is a single point on those. This sort of step missed our check against measurements. Against 4 measured apparent activation energies, of silanes with silica's OH and of water with Al–CH₃, with zero-point terms added, r²SCAN+rVV10 was off by 0.27 eV on average (31% of their mean size), and too low in 2. On the same structures the error was 0.26 eV (30%) in HSE06-D3(BJ), 0.28 eV (33%) in rev-vdW-DF2, 0.48 eV (56%) in RPBE. Of 5 differences over 0.3 eV between those cases, r²SCAN+rVV10 had the right sign in 3, and was off by 0.45 eV (55%) on average. One reference was measured in supercritical CO₂, and one is our slope through two measured rates. No barrier of a metal precursor, or on a nitride, was checked. As a rough test of energies, one molecule's ligand exchanges in r²SCAN+rVV10 released this share of a whole cycle's measured heat, which includes the film's condensation: 72% for Al₂O₃. These checks, and any counts of repeated searches, are from calculations in our DFT code, another code. On our DFT code's structures for 81 cases, VASP's barriers and energies differed from that code's by a mean 0.016 eV in r²SCAN+rVV10 (1.4% of their mean size), by 0.009 eV or less in HSE06-D3(BJ) and RPBE (under 1%), and by 0.031 eV in rev-vdW-DF2 (3%). In the 38 quickest of 64 cases that were repeated whole, r²SCAN+rVV10's values differed by a median 0.013 eV (1%). But three of those searches ended with another path or site, and had values up to fourfold, or 1.5 eV, apart. RPBE has no dispersion term, so can put a state that dispersion binds, as it does a large adsorbed molecule, far too high. The methods' agreement is therefore also counted without it."], "members": [{"member": "0", "note": "Its own record lists a doubt. In RPBE another of its products lies lower.", "r²SCAN+rVV10": -1.26, "HSE06-D3(BJ)": -1.46, "rev-vdW-DF2": -1.13, "RPBE": 0.13}, {"member": "1", "note": "Its own record lists a doubt.", "r²SCAN+rVV10": 0.38, "HSE06-D3(BJ)": 0.37, "rev-vdW-DF2": 0.35, "RPBE": -0.23}, {"member": "2", "note": "Its own record lists a doubt.", "r²SCAN+rVV10": 1.72, "HSE06-D3(BJ)": 1.67, "rev-vdW-DF2": 1.49, "RPBE": 0.54}], "agreement": {"margin": 0.03, "all methods but RPBE": {"on_each_member's_sign": {"agree": 3, "disagree": 0}, "on_each_pair's_order": {"agree": 3, "disagree": 0}}, "all methods": {"on_each_member's_sign": {"agree": 1, "disagree": 2}, "on_each_pair's_order": {"agree": 2, "disagree": 1}}, "HSE06-D3(BJ) against r²SCAN+rVV10": {"on_each_member's_sign": {"agree": 3, "disagree": 0}, "on_each_pair's_order": {"agree": 3, "disagree": 0}, "mean_difference": -0.0867, "mean_absolute_difference_as_percent_of_the_mean_size": 7.7, "mean_absolute_difference_in_changes_between_members_as_percent_of_their_mean_size": 6.4}, "rev-vdW-DF2 against r²SCAN+rVV10": {"on_each_member's_sign": {"agree": 3, "disagree": 0}, "on_each_pair's_order": {"agree": 3, "disagree": 0}, "mean_difference": -0.0433, "mean_absolute_difference_as_percent_of_the_mean_size": 11.6, "mean_absolute_difference_in_changes_between_members_as_percent_of_their_mean_size": 12.1}, "RPBE against r²SCAN+rVV10": {"on_each_member's_sign": {"agree": 1, "disagree": 2}, "on_each_pair's_order": {"agree": 2, "disagree": 1}, "mean_difference": -0.133, "mean_absolute_difference_as_percent_of_the_mean_size": 94.6, "mean_absolute_difference_in_changes_between_members_as_percent_of_their_mean_size": 86.2}}}]}